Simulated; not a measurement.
{"property": "capture of carriers at a defect's level", "host": "silicon", "formula": "Si", "space_group": "Fd-3m", "defect": "Zn on a site of Si next to a vacancy of Si", "symbol": "Zn_Si–v_Si", "level": "(0/-1)", "series": ["Capture at the levels of Zn_Si–v_Si in silicon", "Capture at the (0/-1) level of Zn_Si in silicon, alone and with a neighbouring defect", "Capture at the (0/-1) level of v_Si in silicon, alone and with a neighbouring defect"], "method": "Every value is calculated by DFT, and not measured, in our plane-wave PAW DFT code. Each is under its method's name: the screened hybrid HSE06; DD-r²SCAN, which is r²SCAN with a share of 1/ε∞ = 0.089 of unscreened exact exchange; the middle-range hybrid HISS; or plain r²SCAN, whose gap is too narrow. The cell has 216 sites, on r²SCAN's lattice, with a shifted 2×2×2 k-mesh and smooth cutoffs centred on 300 eV (HSE06 and HISS) and 360 eV (DD-r²SCAN and r²SCAN). Each charge's start came from a search of many sites, shapes and spins in r²SCAN and HSE06, on an earlier build. HSE06 relaxed those starts. To find two states that a downhill path joins, one charge's structure is then given the other charge and relaxed. Each method relaxed both states at those spins, and followed each along the line through the minima, with closed shells kept unpolarised. Lower electronic states were searched for at both minima's structures, and not at the other points. The points take a looser SCF tolerance than the default, which moved a test's energy by under 0.2 meV. Where the carrier leaves its orbital on the defect, the difference of the two curves is extended as a straight line. Levels have Kumagai and Oba's correction (Phys. Rev. B 89, 195205), and count from that method's own band edges. Cross-sections follow Alkauskas, Yan and Van de Walle (Phys. Rev. B 90, 075202), on each method's anharmonic curves. All take HSE06's electron–phonon coupling with the bands within 26 meV of the edge, uncorrected for the cell's charge, and a point charge's Sommerfeld factor at HSE06's harmonic mean mass. That analysis is by our own code. There is no spin–orbit coupling, dispersion term, vibrational entropy or narrowing of the gap by vibrations.", "lab_check": {"result": "This kind missed most of the marks that were set before it was compared with measurements. Only its levels passed. The figures are HSE06's, mostly for Si, Ge and GaN, and no gate oxide or silicon nitride was checked.", "levels": "Passed in HSE06 and DD-r²SCAN, and missed in the other two. 55 of 57 were found, and missed by 0.13 eV on average (10% of the gap), and by up to 0.67. DD-r²SCAN's missed by 0.13, HISS's by 0.18 and r²SCAN's by 0.28. Differences within a host missed by 0.14 eV, which is 90% of their mean size, though those over 0.2 eV had the right sign in 93% of pairs. The only three in oxides (Ga₂O₃ and ZnO) were all about 0.4 eV too shallow (34 to 71% of their depth). HSE06's gaps of GaN and AlN are 8% too narrow, and the other hybrids' 5 to 16% too wide. Oxides' gaps may be further off.", "relaxation_energies": "Missed. 20 were too large by 0.17 eV on average (53% of the measured mean), as an offset and not a factor, and the other hybrids' were larger still. In GaN about 0.07 eV of that comes from how the measured ones are defined. Changes within a host were good to 28%, and those over 0.1 eV had the right sign in 96% of pairs. Ten phonon energies were 37% too low, largely as they leave out the ions beyond the cell.", "light": "Missed. All 16 energies were too low, by 0.45 eV on average (17%; DD-r²SCAN's missed by 12% and HISS's by 11%) and by up to 1.3 in ZnO, though changes over 0.2 eV within a host all had the right sign. Ten widths in GaN were within 11% on average, but their order was unreliable.", "cross_sections": "Missed badly. 30 of 44 got a value. The 16 that release under three times their relaxation energy were off by a median factor of 10, and by up to 10⁵. The other 14 were off by a median factor of about 6,000, and by up to 10¹⁰ or more, nearly all too low, as were all 7 at attractive centres.", "barriers": "Missed. The cross-sections' own had a value for only 11, which missed by 0.02 eV on average, or as much as their size. Of the 16 classical barriers on the curves, 8 were under 0.1 eV, and the rest were 0.12 to 2.3 eV. So a high barrier or a small cross-section here doesn't show that the real capture is slow."}, "known_error": "A random sample, of 69 levels of 25 defects, was repeated in HSE06 in a cell about twice as large, at one k-point. In gaps over 2 eV the levels moved by 0.3% of the gap on average, the relaxation energies by 1.5% of their mean and the barriers by 5% of theirs. In narrower gaps those were 1.3%, 7% and 27%, the last mostly in a few cases. Cross-sections typically moved under twofold, but at worst by over 10⁵ (in Ge). By the later, fuller set of those repeats, about one in nine distances between the minima, and one in seven Huang–Rhys factors, moved by 10% or more. Searching 26 crossings in all coordinates changed their barriers by about 20% of their mean, and lowered 5 by over 0.1 eV. In a small cell, VASP's HSE06 repeated 172 sums of the two relaxation energies to 0.3% of their mean in the wider gaps, and to 0.5% in the narrower. In one more it ended in another electronic state, and was 55% higher. A barrier that rests on an extended curve is rough. Searching 61 defects again, with three times the random moves, found a lower state at 7 of their 183 stable charges (4%).", "definitions": "Q is the mass-weighted distance along the straight line from the higher charge's minimum (x = 0) to the lower's (x = 1). A charge's relaxation energy is its energy at the other's structure above its own minimum. Its phonon energy is from the cell's curvature along Q about that minimum, and its Huang–Rhys factor counts the phonons in its relaxation. A barrier on the curves is the least classical energy at which the two states meet, with the carrier at its band's edge. Tunnelling or a crossing off the line can make a real activation energy far lower, and a repulsive centre's field adds to it. Marcus's is (released − λ)²/4λ, for the mean relaxation energy λ, where the two are within twofold. A capture is inverted if it releases more than the final charge's relaxation energy. Light's energies are vertical ones, between the level and that band's edge. They're given where they lie in the gap and both charges keep the carrier on the defect, and don't show that it glows. A width is at half height, for a Gaussian. It takes one vibration along the line for all those in the cell, and so is narrower than they would give wherever soft and stiff ones both take part. A cross-section is for direct capture by many phonons alone, into one final structure, and is the coefficient over √(3kT/m), with the density-of-states mass. It leaves out capture through excited or hydrogen-like states, other vibrations, Auger capture and light, so a real one can be far larger. The carrier is taken to be in its band, though many oxides trap holes by themselves. A host's atom between the sites, with an empty site beside it, has sometimes just swung aside by about 1 Å, with its bonds whole. A small v is a vacancy.", "notes_with_values_in_HSE06_unless_they_name_another_method": ["Some of these results are doubtful; see the notes after them."], "band_gap_eV": {"HSE06": 1.14, "DD-r²SCAN": 1.15, "HISS": 1.42, "r²SCAN": 0.77}, "level_above_valence_band_eV": {"HSE06": 0.71, "DD-r²SCAN": 0.69, "HISS": 0.58, "r²SCAN": 0.51}, "distance_between_the_minima_u½Å": {"HSE06": 0.85, "DD-r²SCAN": 0.83, "HISS": 11.43, "r²SCAN": 0.49}, "longest_move_of_an_atom_Å": {"HSE06": 0.04, "DD-r²SCAN": 0.04, "HISS": 1.31, "r²SCAN": 0.02}, "states": [{"charge": 0, "net_spin_μB": 0, "structure_in_HSE06": "One Zn lies between the sites, with 6 Si at 2.76 to 2.77 Å. A 4-fold site of Si is empty, 1.18 Å from the Zn. A 4-fold site of Si is empty, 1.17 Å from the Zn. The two empty sites are 2.36 Å apart.", "relaxation_energy_eV": {"HSE06": 0.04, "DD-r²SCAN": 0.04, "HISS": 0.1, "r²SCAN": 0.02}, "phonon_energy_meV": {"HSE06": 22, "DD-r²SCAN": 22, "HISS": 9, "r²SCAN": 27}, "Huang_Rhys_factor": {"HSE06": 1.9, "DD-r²SCAN": 1.8, "HISS": 11.0, "r²SCAN": 0.77}}, {"charge": -1, "net_spin_μB": 1, "structure_in_HSE06": "One Zn lies between the sites, with 6 Si at 2.73 to 2.76 Å. A 4-fold site of Si is empty, 1.18 Å from the Zn. A 4-fold site of Si is empty, 1.17 Å from the Zn. The two empty sites are 2.36 Å apart.", "relaxation_is_a_rough_one_from_an_extended_curve_in": "r²SCAN", "relaxation_energy_eV": {"HSE06": 0.04, "DD-r²SCAN": 0.04, "HISS": 0.32, "r²SCAN": 0.02}, "phonon_energy_meV": {"HSE06": 21, "DD-r²SCAN": 21, "HISS": 9, "r²SCAN": 27}, "Huang_Rhys_factor": {"HSE06": 1.8, "DD-r²SCAN": 1.7, "HISS": 34.0, "r²SCAN": 0.74}}], "electron_capture": {"reaction": "Zn_Si–v_Si(0) + e⁻ → Zn_Si–v_Si(-1)", "centre": "neutral", "energy_released_eV": {"HSE06": 0.43, "DD-r²SCAN": 0.46, "HISS": 0.84, "r²SCAN": 0.26}, "barrier_rests_on_an_extended_curve_in": "HSE06, DD-r²SCAN and r²SCAN", "barrier_on_the_curves_eV": {"HSE06": 1.21, "DD-r²SCAN": 1.35, "HISS": "not found, as the level stops moving", "r²SCAN": 0.74}, "Marcus's_barrier_eV": {"HSE06": 0.97, "DD-r²SCAN": 1.15, "r²SCAN": 0.72}, "emitted_light_eV": {"HSE06": 0.39, "DD-r²SCAN": 0.42, "HISS": 0.52}, "its_width_at_0_K_eV": {"HSE06": 0.06, "DD-r²SCAN": 0.06}, "absorbed_light_that_frees_the_carrier_eV": {"HSE06": 0.47, "DD-r²SCAN": 0.5, "HISS": 0.93, "r²SCAN": 0.28}, "doubts_on_the_cross_section": "In HSE06 the capture releases over three times its relaxation energy, where one vibration gives far too little, and other routes usually take over.", "direct_multiphonon_cross_section_at_300_K_cm²": {"HSE06": 1.6e-24, "DD-r²SCAN": "under 1e-24", "r²SCAN": 3.5e-20}, "in_HSE06": {"coupling_eV_per_u½Å": 0.008, "coupling_taken_at": "Zn_Si–v_Si(-1)", "Sommerfeld_factor_at_300_K": 1.0, "coefficient_at_300_K_cm³_per_s": 3.3e-17, "cross_section_cm²": {"150 K": "under 1e-24", "450 K": 6e-23}}}, "hole_capture": {"reaction": "Zn_Si–v_Si(-1) + h⁺ → Zn_Si–v_Si(0)", "centre": "attractive", "energy_released_eV": {"HSE06": 0.71, "DD-r²SCAN": 0.69, "HISS": 0.58, "r²SCAN": 0.51}, "barrier_rests_on_an_extended_curve_in": "HSE06, DD-r²SCAN and r²SCAN", "barrier_on_the_curves_eV": {"HSE06": "over 2.5", "DD-r²SCAN": "over 2.5", "HISS": "not found, as the level stops moving", "r²SCAN": "over 2.5"}, "Marcus's_barrier_eV": {"HSE06": "over 2.5", "DD-r²SCAN": "over 2.5", "r²SCAN": "over 2.5"}, "emitted_light_eV": {"HSE06": 0.66, "DD-r²SCAN": 0.65, "HISS": 0.48, "r²SCAN": 0.49}, "its_width_at_0_K_eV": {"HSE06": 0.07, "DD-r²SCAN": 0.07, "HISS": 0.02, "r²SCAN": 0.06}, "absorbed_light_that_frees_the_carrier_eV": {"HSE06": 0.74, "DD-r²SCAN": 0.73, "HISS": 0.9}, "doubts_on_the_cross_section": "In HSE06 the capture releases over three times its relaxation energy, where one vibration gives far too little, and other routes usually take over. The coupling is that of one of several orbitals of nearly the same energy, so the carrier's own may differ. An attractive centre often captures much faster through its hydrogen-like states.", "direct_multiphonon_cross_section_at_300_K_cm²": {"HSE06": "under 1e-24", "DD-r²SCAN": "under 1e-24", "r²SCAN": "under 1e-24"}, "in_HSE06": {"coupling_eV_per_u½Å": 0.01, "coupling_taken_at": "Zn_Si–v_Si(0)", "Sommerfeld_factor_at_300_K": 6.9}}, "agreement_between_methods": {"the_level_lies": {"in the gap's upper half": "HSE06, DD-r²SCAN and r²SCAN", "in the gap's lower half": "HISS"}, "the_lower_barrier_on_the_curves_is": {"the electron's": "HSE06, DD-r²SCAN and r²SCAN"}, "the_electron's_capture_is": {"inverted": "HSE06, DD-r²SCAN, HISS and r²SCAN"}, "the_hole's_capture_is": {"inverted": "HSE06, DD-r²SCAN, HISS and r²SCAN"}, "range_of_λ_among_the_hybrids_as_percent_of_its_mean": 178}, "atoms_in_HSE06": {"orbital_that_takes_the_carrier": "By Löwdin's projections at x = 0.5 and one k-point, which can make like atoms differ, it has 19% on Si6 (mostly p) and 19% on Si5 (mostly p), and 15% on the half of the atoms that is furthest from the defect.", "bonds_and_near_distances_that_change_most_Å_from_0_to_-1": ["Si1–Si4 3.636 → 3.569", "Si2–Si3 3.637 → 3.571", "Si1–Zn1 2.766 → 2.739", "Si4–Zn1 2.765 → 2.738", "Si3–Zn1 2.759 → 2.733", "Si2–Zn1 2.757 → 2.734", "Si7–Si9 2.367 → 2.353", "Si10–Si8 2.366 → 2.353"], "shortest_distances_between_a_vacancy's_neighbours_Å": ["Si–Zn 2.76 → 2.74 (3.85 in the perfect crystal)", "Si–Zn 2.77 → 2.74 (3.85 in the perfect crystal)", "Si–Zn 2.77 → 2.76 (3.85 in the perfect crystal)", "Si–Si 3.64 → 3.57 (3.85 in the perfect crystal)", "Si–Si 3.64 → 3.57 (3.85 in the perfect crystal)", "Si–Si 3.64 → 3.63 (3.85 in the perfect crystal)"], "columns": "atom | place at x = 0, in Å from the defect's middle | move to x = 1, in Å | moments at x = 0 and 1, in μB", "nearest_atoms": ["Zn1 | 0.00 0.00 0.00 | 0.00 0.00 0.00 | 0.00 0.03", "Si1 | 1.89 0.68 1.89 | 0.00 -0.01 -0.04 | 0.00 0.05", "Si2 | -1.89 -0.68 -1.89 | 0.00 0.01 0.04 | 0.00 0.05", "Si3 | -1.89 1.89 0.68 | 0.00 -0.04 -0.01 | 0.00 0.05", "Si4 | 1.90 -1.89 -0.68 | 0.00 0.04 0.01 | 0.00 0.05", "Si5 | 0.68 1.89 -1.89 | 0.00 -0.01 0.01 | 0.00 0.16", "Si6 | -0.68 -1.89 1.90 | 0.00 0.01 -0.01 | 0.00 0.16", "Si7 | -2.04 -3.39 0.68 | -0.01 -0.01 0.03 | 0.00 0.02", "Si8 | 2.04 3.39 -0.68 | 0.01 0.01 -0.03 | 0.00 0.02", "Si9 | -3.40 -4.76 2.05 | -0.01 -0.01 0.00 | 0.00 0.02", "Si10 | 3.40 4.76 -2.04 | 0.01 0.01 0.00 | 0.00 0.02"]}, "curves_in_HSE06": {"columns": "x | Q in u½Å | the cell's energy in eV above its own minimum, of Zn_Si–v_Si(0) | of Zn_Si–v_Si(-1). Brackets mark a point that the curve leaves out, as one charge's electrons are changing their state there or before it, and a dash one that wasn't obtained.", "points": ["-7.96 | -6.76 | 2.595 | –", "-5.82 | -4.94 | 1.397 | –", "-3.80 | -3.22 | 0.598 | –", "-1.83 | -1.55 | 0.139 | (0.203)", "0.00 | 0.00 | 0.000 | 0.038", "0.25 | 0.21 | 0.003 | 0.022", "0.50 | 0.42 | 0.010 | 0.010", "0.75 | 0.64 | 0.024 | 0.002", "1.00 | 0.85 | 0.042 | 0.000", "2.89 | 2.45 | 0.349 | 0.144", "4.84 | 4.11 | 0.976 | 0.604", "6.83 | 5.80 | 1.924 | 1.400", "8.94 | 7.59 | (3.214) | 2.596"]}, "host_crystal": {"primitive_cell_Å": ["0.0000 2.7221 -2.7221", "-2.7221 -2.7221 0.0000", "0.0000 2.7221 2.7221"], "supercell_matrix": [[-3, -6, -3], [-3, 0, 3], [-3, 0, -3]], "nearest_image_Å": 16.3, "means_over_directions_in_HSE06": {"optical_permittivity": 11.22, "static_permittivity": 11.2}, "masses_of_one_band_and_valley_in_HSE06": {"electron": {"density_of_states": 0.32, "harmonic_mean": 0.26}, "hole": {"density_of_states": 0.57, "harmonic_mean": 0.22}}}, "notes_on_the_results": {"notes_with_values_in_HSE06_unless_they_name_another_method": ["In Zn_Si–v_Si(0), Zn has left its site.", "In Zn_Si–v_Si(-1), Zn has left its site.", "In HISS an atom ended over 0.25 Å from its start, so the values are for another structure than HSE06's.", "In HISS the level stops moving along the line before it reaches the conduction band. An excited state, which an extended curve may follow, or other motions could still take it there, so this doesn't show that electrons are captured slowly.", "In HISS the level stops moving along the line before it reaches the valence band. An excited state, which an extended curve may follow, or other motions could still take it there, so this doesn't show that holes are captured slowly.", "In HISS an atom moves by over 0.6 Å, so one straight vibration describes the change only roughly."]}, "run_times": ["HSE06 relaxation and search for lower electronic states in our DFT code, 3 runs (215 atoms): 31 to 45 s each on one H200.", "HSE06 in our DFT code: both charges' relaxations, the points of both curves, and the searches for lower electronic states (215 atoms): 235 s on one H200.", "HSE06 relaxation of the perfect supercell, and band edges in the primitive cell, in our DFT code (216 atoms): 23 s on one H200.", "HSE06 electron–phonon couplings with the band edges in our DFT code (215 atoms): 220 s on one H200.", "DD-r²SCAN in our DFT code: both charges' relaxations, the points of both curves, and the searches for lower electronic states (215 atoms): 424 s on one H200.", "DD-r²SCAN relaxation of the perfect supercell, and band edges in the primitive cell, in our DFT code (216 atoms): 19 s on one H200.", "HISS in our DFT code: both charges' relaxations, the points of both curves, and the searches for lower electronic states (215 atoms): 465 s on one H200.", "HISS relaxation of the perfect supercell, and band edges in the primitive cell, in our DFT code (216 atoms): 29 s on one H100.", "r²SCAN in our DFT code: both charges' relaxations, the points of both curves, and the searches for lower electronic states (215 atoms): 4,466 s on 32 vCPUs (Intel Xeon).", "r²SCAN relaxation of the perfect supercell, and band edges in the primitive cell, in our DFT code (216 atoms): 34 s on 32 vCPUs (AMD EPYC)."]}